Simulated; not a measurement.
{"formula": "Ag3Sn2Si3P6", "space_group": "I-43m", "property": "point defect", "of": {"defect": "Se on P's site"}, "method": {"name": "HSE06 supercell at one k-point, with the atoms held where r²SCAN left them after a search in PBEsol, and corrected for its size", "program": "VASP 6.6.1, with our DFT code for the band gap and the permittivities, our DFT code for the step to the valence-band top, and pydefect 0.10.1 for the correction", "known_error": "Twenty donors' levels were 0.13 eV from measured ones on average, but the eight deeper than 0.1 eV were 0.3 off and the worst 1.2. Any check of this hybrid's levels against measurement, here or in the notes, used r²SCAN's step from the supercell's highest filled level to the valence-band top. None was repeated with the hybrid's own step, which is used here. That step is calculated in our DFT code, and is taken to be the same in VASP."}, "notes": ["Charges from +1 to −1 were calculated, in a supercell of 56 atoms whose images lie 10.4 Å apart. There, at one mean-value k-point, away from Γ, VASP relaxed twelve defect structures with PBEsol, and then, with r²SCAN, the best at each charge that the defect held. A relaxation stops, often at its first step in the second functional, once it is predicted to gain under 4 meV more in the first or 8 meV in the second, and that gain is counted. One that runs out of steps may have up to 50 meV left. The size correction (after Kumagai and Oba) uses a static permittivity of 19.6, from our DFT code's perturbation theory with r²SCAN. That functional gives this crystal a direct gap of only 0.40 eV, so the permittivity is a rough one, from a coarse k-mesh that avoids the points of high symmetry.", "Only the nearest neighbours are listed, so longer bonds may be left out."], "caution": "The crystal's structure or ground state is in some doubt; see the notes after the results.", "structure": {"cell": {"a": 10.407}, "sites": [["Ag", "12e", 0.1966, 0, 0], ["Sn", "8c", 0.2053, 0.2053, 0.2053], ["Si", "12d", 0.25, 0.5, 0], ["P", "24g", 0.1257, 0.1257, 0.6266]], "relaxed_in": "r²SCAN", "starting_structure": "a measured one from the Crystallography Open Database"}, "values": {"host_band_gap_eV": 0.51, "stable_charges": [1, -1], "transition_levels": [{"charges": "+1/-1", "above_valence_band_eV": 0.36, "below_conduction_band_eV": 0.15}]}, "ground_state": {"method": "r²SCAN", "program": "our DFT code", "energy_above_hull_meV_per_atom": 0, "magnetic_order": "none"}, "notes_on_the_results": {"notes": ["VASP then ran HSE06 on two of the defect's structures and on the perfect cell, with the atoms held. Those are the states that were stable in r²SCAN or might become so, and the hybrid hasn't tested any other charge. The valence-band top is the perfect cell's highest level, moved by HSE06's own step from its k-point to the true top, and the gap of 0.5 eV is HSE06's by our DFT code. These values leave out spin–orbit coupling, which hardly changes the ground state's gap. The step from the perfect cell's highest filled level to the valence-band top is 0.09 eV, by two HSE06 runs in our DFT code on r²SCAN's structures: the perfect supercell at its one k-point, and the crystal's own cell on a k-mesh. Having only one k-point shifts that level, usually downwards through the exact exchange, and counting the step from it cancels that error.", "As the Fermi level rises through the gap, the defect's charge goes from +1 to −1. (+1/−1) lies 0.36 eV above the valence-band top and 0.15 eV below the conduction-band bottom. It takes more than one electron at once (negative U), and there the charge 0 lies 0.14 eV higher by a hydrogen-like estimate.", "Counting from the valence-band top, the study from r²SCAN's energies, in the same gap, has (+1/−1) at 0.38 eV.", "At a charge of +1, it has 2 Si at 2.39 Å, 1 Sn at 2.79 Å and 1 Ag at 2.86 Å, where P had 2 Si at 2.26 Å, 1 Ag at 2.61 Å and 1 Sn at 2.62 Å. At a charge of −1, it has 1 Si at 2.30 Å and 1 Sn at 2.68 Å, where P had 2 Si at 2.26 Å, 1 Ag at 2.61 Å and 1 Sn at 2.62 Å (of which 1 Ag is now 2.81 Å away and 1 Si is now 3.29 Å away), and one Si atom has moved 1.1 Å away from the defect's site.", "The remaining notes are on the crystal's structure and ground state.", "In r²SCAN, a gap as narrow as this crystal's is often half the real one, or less."]}, "run_times": {"this_property": ["Our DFT code, r²SCAN single point (28 atoms, 3×3×3 k-mesh): 10 s on 4 vCPUs (Intel Xeon 6975P-C).", "Our DFT code, HSE06 single point with band energies (28 atoms, 3×3×3 k-mesh, bands at 2 k-points): 2.4 min on 16 vCPUs (AMD EPYC).", "Our DFT code, r²SCAN single point with band energies (28 atoms, 32 k-points, bands at 4 k-points): 20 s on 4 vCPUs (AMD EPYC 9R45).", "Our DFT code, r²SCAN DFPT permittivity and Born charges with their ground state (28 atoms, 3×3×3 k-mesh): 5.4 min on 16 vCPUs (AMD EPYC).", "Our DFT code, r²SCAN DFPT Γ-point phonons with their ground state (28 atoms, 3×3×3 k-mesh): 3.0 min on one H100 GPU.", "pydefect, finite-size charge corrections, 13 runs: 2 to 4 s each on 4 vCPUs, summing to 36 s.", "Our DFT code, HSE06 single point of the perfect supercell for the step to the valence-band top (56 atoms, 1 k-point): 21 s on 16 vCPUs (Intel Xeon).", "Our DFT code, HSE06 single point with band edges for the step to the valence-band top (28 atoms, 64 k-points): 83 s on 16 vCPUs (Intel Xeon).", "Its runs, timed or not, include those on the perfect crystal, and the semilocal search for the defect's structures."]}}